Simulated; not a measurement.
{"formula": "BaMnAsF", "space_group": "P4/nmm", "property": "electric field gradients and quadrupole couplings", "method": {"name": "r²SCAN", "program": "dft", "known_error": "In our tests on 74 crystals, none a known magnet or with a U, 83 quadrupole couplings lay typically 10% from the measured ones, but small ones can be far off, and in four salts with nearly degenerate d orbitals Fe's Mössbauer splittings were mostly 1.6 to 3 times too large."}, "notes": ["The gradients are for atoms at rest. Vzz is the tensor's principal value of largest size. A coupling is the size of eQVzz/h, for the isotope's tabulated quadrupole moment Q (Stone, IAEA, INDC(NDS)-0833, 2021).", "The gradients are those of the magnetic state, whose order, uneven filling of the orbitals or slight distortion can give a site a gradient or an asymmetry that the structure's symmetry forbids. Where it makes a site's atoms differ, the largest is given. An NQR line leaves out the hyperfine field of that order, which would split it.", "The remaining notes are on the crystal's structure and ground state.", "r²SCAN can choose the wrong magnetic order, or give one to a crystal that really has none."], "caution": "The crystal's structure or ground state is in some doubt; see the notes after the results.", "values": {"sites": {"Ba": {"Vzz_1e21_V_per_m2": -0.63, "asymmetry": 0.0, "isotope": "137Ba", "quadrupole_coupling_size_MHz": 3.61, "highest_NQR_line_MHz": 1.8}, "Mn": {"Vzz_1e21_V_per_m2": 2.15, "asymmetry": 0.0, "isotope": "55Mn", "quadrupole_coupling_size_MHz": 17.1, "highest_NQR_line_MHz": 5.14}, "As": {"Vzz_1e21_V_per_m2": -2.29, "asymmetry": 0.0, "Vzz_axis": "along c", "isotope": "75As", "quadrupole_coupling_size_MHz": 17.2, "highest_NQR_line_MHz": 8.6}, "F": {"Vzz_1e21_V_per_m2": 0.83, "asymmetry": 0.0}}}, "structure": {"origin_choice": 2, "cell": {"a": 4.267, "c": 9.604}, "sites": [["Ba", "2c", 0.25, 0.25, 0.3391], ["Mn", "2a", 0.75, 0.25, 0], ["As", "2c", 0.25, 0.25, 0.8492], ["F", "2b", 0.75, 0.25, 0.5]], "relaxed_in": "r²SCAN", "starting_structure": "a calculated one from the Open Quantum Materials Database"}, "ground_state": {"method": "r²SCAN", "program": "dft", "energy_above_hull_meV_per_atom": 0, "magnetic_order": "antiferromagnetic"}, "notes_on_the_results": {"notes": ["By Löwdin's projections, As's p orbital along the axis of Vzz holds 1.47 electrons, and the two across it 1.43 each on average. These counts move charge from anions to cations, so they compare only between sites with like neighbours, and to about 0.03 electron. So small an imbalance says little about the gradient.", "The remaining notes are on the crystal's structure and ground state.", "Without a U, the gap in r²SCAN of a compound with moments on an open d shell can be several times too narrow."]}, "run_times": {"this_property": ["r²SCAN single point with electric field gradients (8 atoms, 216 k-points, spin-polarised): 18 s on 4 vCPUs (AMD EPYC).", "r²SCAN single point (8 atoms, 216 k-points, spin-polarised): 25 s on 4 vCPUs (AMD EPYC).", "Together these used 2.9 vCPU-minutes."]}}